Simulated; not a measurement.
{"formula": "Zr4Al11Si", "space_group": "Pmmm", "property": "orbital make-up of the electronic states", "method": {"name": "r²SCAN, with Löwdin's projections of the states", "program": "our DFT code", "known_error": "In our tests on 61 crystals, our DFT code and VASP agreed within 0.05 eV on a centre and 1 point on a share nine times in ten, but another choice of orbitals often changes a share by 10 to 60% of itself, and typically moves a centre by 0.1 eV, or by 0.3 for an early metal's d and 0.7 for a metal's p."}, "notes": ["Our DFT code projects the states on free atoms' orbitals, made orthogonal by Löwdin's method, and our own script averages over energy, so counts and shares are approximate.", "A shell's centre is the mean energy of the middle 80% of its filled states, over all its element's atoms, and its marks are the means around their 10% and 90% points. Its count includes its share of the bonds, so a formally empty shell has one too.", "Energies are from the Fermi level, and states are counted down to −17 eV. A shell may have gaps between its marks, so its centre is a mean and needn't be a level. Weight in a distant band can pull a mark far out, and the centre too.", "Densities of states are of both spins, and are converged to about 5%, except beside narrow peaks and in dips. Those at the Fermi level are averaged over about 0.1 eV, so beside a steep edge they take in its tail.", "The rest of the states lies in shells that aren't named, such as most elements' outer s, or in no orbital, as between the atoms. Most metals' empty p shells aren't projected on, so their neighbours' counts and shares take in part of that weight."], "values": {"filled_shells": {"Zr 4d": {"electrons_per_atom": 3.6, "centre_eV": -2.57, "lower_mark_eV": -5.8, "upper_mark_eV": -0.6}, "Al 3p": {"electrons_per_atom": 2.1, "centre_eV": -3.85, "lower_mark_eV": -8.0, "upper_mark_eV": -1.3}, "Si 3p": {"electrons_per_atom": 2.7, "centre_eV": -4.12, "lower_mark_eV": -7.3, "upper_mark_eV": -1.5}}, "states_at_the_fermi_level_per_eV_per_atom": 0.29, "mean_states_per_eV_per_atom_in_ranges_from_the_fermi_level": {"−1.5 to 0 eV": 0.32, "−0.3 to 0 eV": 0.28, "0 to 0.3 eV": 0.31, "0 to 1.5 eV": 0.41}, "shares_at_the_fermi_level_percent": {"Zr 4d": 52, "Al 3p": 29, "Si 3p": 5, "the rest": 14}, "states_at_the_fermi_level_per_eV_per_atom_of_its_element": {"Zr 4d": 0.6, "Al 3p": 0.12, "Si 3p": 0.23}}, "structure": {"cell": {"a": 3.967, "b": 4.007, "c": 17.131}, "sites": [["Zr", "2q", 0, 0, 0.1207], ["Zr", "2t", 0.5, 0.5, 0.3855], ["Al", "1b", 0.5, 0, 0], ["Al", "1d", 0.5, 0, 0.5], ["Al", "1e", 0, 0.5, 0], ["Al", "2q", 0, 0, 0.3715], ["Al", "2r", 0, 0.5, 0.2507], ["Al", "2s", 0.5, 0, 0.2508], ["Al", "2t", 0.5, 0.5, 0.1244], ["Si", "1g", 0, 0.5, 0.5]], "relaxed_in": "r²SCAN", "starting_structure": "a calculated one from the Materials Project"}, "ground_state": {"method": "r²SCAN", "program": "our DFT code", "energy_above_hull_meV_per_atom": 20, "magnetic_order": "none"}, "notes_on_the_results": {"notes": ["Within 1.5 eV of the Fermi level the density of states, per eV and atom and averaged over about 0.1 eV, is highest (0.62) at +1.20 eV. Within 1.5 eV of the Fermi level it is lowest (0.23) at −0.55 eV."]}, "run_times": {"this_property": ["Our DFT code, r²SCAN single point with density of states (16 atoms, 243 k-points, 1,088-point k-mesh for the density of states): 20 s on 16 vCPUs (AMD EPYC)."]}}